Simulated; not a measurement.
{"material": "amorphous SiO₂/largely crystalline HfO₂ with an oxide layer of 50% Eu and 50% Nb", "family": "dipole layers between amorphous silica and largely crystalline hafnia", "design": {"dopant": "Eu", "codopant": "Nb", "share": 50}, "added_cations_1e14_per_cm2": {"Eu": 3.63, "Nb": 3.63}, "method": "Learned potentials made this structure. NEP89 quenched the two films, and PET-MAD relaxed them, and then, with every mass set to 25 u, melted the middle of the stack at 5000 K, held it at 3200 K for 4.5 ps, cooled it to 1400 K in 9 ps and then to 100 K, and relaxed it. r²SCAN in VASP at 420 eV (PAW, Γ point, dipole correction) then relaxed it for up to 12 steps, towards 0.12 eV/Å. Atoms tagged 0 stayed where the potentials put them, and those tagged 2 moved as one body. A threshold shift is the vacuum step of a blank, which is the same stack with a layer of HfO₂, less this stack's. The learned potential is poor for open 4f shells, so it melted Y in place of Eu, and only the DFT relaxation tells the two apart. There Eu is trivalent, with its 4f electrons held in the core, so their levels are left out of the gap. Our DFT code has no PAW file of Eu, Gd or Yb with 4f in the core, so VASP calculated these cells. The undoped ones are our DFT code's.", "check_against_measurements": "This method missed its check: for six elements, differences between mean shifts were 0.32 V off, where 0.25 was allowed and predicting no change gives 0.44. That supports a large change's direction, and not its size. The other quantities are unchecked. No measured shift was compared for Eu. No measured shift was compared for Nb.", "limits": "There is no silicon channel, gate metal or fixed charge, and the layer was put at the interface by hand. The potentials have no explicit long-range electrostatics. PET-MAD's energies favour large dipoles more than r²SCAN's do, so it probably exaggerates differences between layers. The slab's free faces can set its gap. The melt's height is fixed by an assumed volume for each oxide, which the added thickness mostly repeats.", "note": "This is one small glass. Its step scatters from glass to glass by 0.6 to 1.2 V, depending on the layer, so only the mean of many is a prediction. A state's shares are of its weight inside VASP's PAW spheres, and another division would give other shares.", "zero_of_the_shifts": "The blank only adds HfO₂ to HfO₂, which should shift nothing, yet its vacuum step lies 0.26 ± 0.05 V from that of the stack with no layer, for an unknown cause. So the zero of these shifts is unsure by about that much, and those from the blank were mostly more negative than the measured ones. This layer's mean shift is negative from the blank and positive from the stack with no layer, so the calculation doesn't show which way it moves a threshold.", "threshold_shift_of_all_cells_V": {"mean": -0.213, "standard_error": 0.067, "cells": 127, "mean_from_the_stack_with_no_layer": 0.052}, "r2SCAN": {"vacuum_step_hafnia_less_silica_eV": -1.908, "slab_gap_eV": 3.037, "highest_filled_state_shares": {"O": 0.89, "Si": 0.0, "Hf": 0.04, "Nb": 0.01, "Eu": 0.05}, "lowest_empty_state_shares": {"O": 0.15, "Si": 0.0, "Hf": 0.03, "Nb": 0.79, "Eu": 0.03}, "threshold_shift_V": 0.263, "largest_force_left_eV_per_angstrom": 0.198, "dopants": {"Eu": {"effective_coordination_number": 4.72, "oxygen_bond_angstrom": 2.25, "share_of_its_oxygens_on_Si": 0.55, "share_of_its_oxygens_on_Hf": 0.55}, "Nb": {"effective_coordination_number": 5.16, "oxygen_bond_angstrom": 1.975, "share_of_its_oxygens_on_Si": 0.57, "share_of_its_oxygens_on_Hf": 0.38}}, "Si_O_Si_bridges": 37, "oxygens_on_one_Si": 21, "O_O_bonds": 0}, "structure_from_the_learned_potentials": {"cell_angstrom": [10.5, 10.5, 30.0], "elements": "O O O O O O Si Si Si O O O Si O Si Si Si Si O O O O O Si O O O Si O O Si O O O Si O O O Si O O Si O O O O O Si Si O Si O O O O O Si O O Si O Si O Si Si Si O O Si O O O O Hf Hf O Hf Hf O O Hf O O O Hf O O O O O O O Hf O Hf O O O O O Hf Hf O O O Hf Hf Hf O Hf O Hf O O O Hf O Hf O O O O O Hf O O O O O Hf O O Hf O Hf O O O Hf O O Hf Hf O O O Nb Eu O O Eu Nb Eu O O Eu O O Nb O O O O Nb O O O O", "tags": "110011000000110100011000011101011011011011000001000010111000010101010111122221121222212121222121212221222112111121121212212111122212111111112212111111111111111111111111", "positions_angstrom": [[4.006, 9.277, 12.638], [0.847, 1.781, 14.22], [2.245, 6.961, 6.155], [9.739, 0.756, 5.369], [0.894, 9.054, 10.145], [9.058, 0.17, 12.216], [4.377, 3.445, 6.937], [8.325, 4.834, 6.717], [2.793, 5.748, 7.084], [3.972, 4.904, 6.304], [1.731, 2.239, 9.007], [9.006, 8.667, 5.696], [8.95, 9.332, 13.09], [1.655, 10.135, 12.811], [6.05, 4.673, 8.945], [9.241, 1.46, 11.267], [5.438, 9.182, 6.773], [8.047, 7.608, 6.493], [8.058, 1.578, 7.139], [4.414, 4.391, 11.899], [4.057, 8.099, 10.37], [2.16, 9.079, 7.906], [0.265, 2.458, 6.945], [9.608, 6.411, 8.728], [4.755, 3.789, 8.497], [6.618, 4.183, 10.362], [9.126, 5.371, 12.735], [1.957, 1.2, 13.173], [3.973, 8.956, 6.098], [7.133, 6.862, 11.766], [6.451, 1.424, 7.017], [5.465, 2.015, 11.064], [5.264, 2.789, 15.293], [10.213, 9.863, 7.576], [8.691, 6.598, 11.755], [2.745, 0.254, 10.372], [1.187, 9.284, 5.498], [5.703, 6.321, 9.177], [6.702, 3.144, 14.586], [9.506, 5.06, 7.83], [0.993, 4.284, 13.275], [9.891, 4.025, 13.134], [5.422, 9.258, 8.416], [1.712, 4.614, 7.555], [3.032, 2.526, 6.823], [6.487, 8.022, 6.366], [5.645, 2.652, 6.305], [4.606, 7.499, 8.969], [9.346, 2.083, 6.279], [3.34, 6.514, 8.396], [2.411, 8.58, 6.37], [6.914, 4.845, 7.564], [9.478, 2.791, 12.191], [8.411, 7.38, 8.102], [1.95, 2.14, 11.828], [0.05, 1.13, 10.395], [1.643, 1.448, 10.378], [0.404, 7.352, 8.499], [8.251, 6.157, 5.78], [1.647, 2.975, 7.578], [6.047, 0.08, 6.213], [2.362, 8.396, 18.494], [5.942, 1.275, 8.55], [5.721, 3.523, 11.602], [10.173, 9.781, 5.955], [6.448, 1.109, 10.108], [8.738, 3.546, 5.795], [6.492, 10.129, 10.664], [0.667, 8.96, 8.52], [7.982, 1.699, 10.298], [2.216, 7.42, 12.349], [7.077, 4.525, 15.407], [9.224, 6.912, 15.797], [1.88, 4.389, 23.099], [8.877, 4.383, 23.105], [0.128, 0.248, 22.807], [0.133, 6.973, 24.2], [7.121, 8.465, 20.528], [8.452, 6.899, 20.507], [7.131, 5.498, 22.82], [8.937, 5.143, 16.261], [7.131, 0.249, 22.814], [5.382, 5.829, 24.631], [0.112, 2.97, 22.616], [3.629, 1.72, 24.2], [6.878, 9.752, 19.028], [1.878, 0.58, 24.617], [2.385, 3.138, 19.138], [5.377, 3.017, 24.585], [0.453, 5.803, 19.736], [1.888, 8.273, 24.563], [3.647, 8.222, 22.612], [0.124, 1.721, 24.199], [9.696, 3.785, 14.773], [3.638, 6.975, 24.2], [8.4, 4.178, 20.864], [8.884, 8.27, 24.577], [8.196, 5.498, 18.011], [1.884, 5.833, 24.623], [1.872, 3.02, 24.566], [5.383, 9.635, 23.096], [10.343, 7.58, 20.369], [8.88, 0.575, 24.625], [3.632, 0.249, 22.805], [5.388, 8.271, 24.575], [7.059, 2.611, 20.595], [3.955, 7.373, 20.593], [5.383, 4.384, 23.108], [5.25, 9.271, 21.02], [4.384, 3.745, 19.509], [8.541, 10.244, 16.875], [1.99, 1.218, 18.368], [5.374, 0.574, 24.623], [5.919, 0.129, 15.646], [9.976, 8.549, 18.689], [7.127, 1.721, 24.207], [4.094, 6.616, 14.418], [8.879, 9.634, 23.098], [6.395, 3.671, 18.888], [8.886, 5.827, 24.629], [3.637, 2.97, 22.619], [1.945, 8.156, 20.139], [3.635, 5.497, 22.815], [4.795, 0.021, 19.344], [3.484, 9.802, 15.495], [3.264, 5.582, 20.054], [5.544, 4.389, 21.042], [8.87, 3.018, 24.583], [7.125, 2.968, 22.622], [1.881, 9.639, 23.092], [8.956, 9.396, 20.908], [0.129, 5.496, 22.814], [1.786, 5.121, 18.496], [1.981, 7.01, 17.733], [9.007, 10.418, 18.928], [8.348, 1.372, 20.035], [3.96, 4.736, 17.765], [1.364, 7.857, 14.996], [3.01, 8.297, 14.19], [3.991, 8.446, 18.799], [0.127, 8.22, 22.614], [7.135, 6.975, 24.207], [7.314, 5.374, 19.734], [7.137, 8.219, 22.617], [6.597, 3.425, 13.001], [2.911, 0.302, 19.86], [2.498, 9.061, 11.278], [4.732, 4.994, 15.849], [2.257, 2.06, 16.384], [1.784, 9.63, 17.661], [10.475, 8.567, 16.342], [4.102, 0.993, 15.674], [5.904, 8.607, 11.866], [5.869, 6.879, 20.066], [7.755, 1.896, 14.829], [2.854, 5.357, 12.905], [9.528, 9.702, 14.575], [0.547, 4.391, 16.867], [7.711, 0.069, 15.25], [3.372, 1.444, 13.947], [2.805, 4.321, 14.986], [9.348, 6.198, 10.304], [0.065, 1.036, 18.49], [1.252, 3.357, 15.288], [7.345, 9.368, 13.617], [5.204, 1.783, 20.19], [4.179, 0.989, 17.637], [9.398, 7.986, 12.35]]}, "structure_after_r2SCAN": {"cell_angstrom": [10.5, 10.5, 30.0], "elements": "O O O O O O Si Si Si O O O Si O Si Si Si Si O O O O O Si O O O Si O O Si O O O Si O O O Si O O Si O O O O O Si Si O Si O O O O O Si O O Si O Si O Si Si Si O O Si O O O O Hf Hf O Hf Hf O O Hf O O O Hf O O O O O O O Hf O Hf O O O O O Hf Hf O O O Hf Hf Hf O Hf O Hf O O O Hf O Hf O O O O O Hf O O O O O Hf O O Hf O Hf O O O Hf O O Hf Hf O O O Nb Eu O O Eu Nb Eu O O Eu O O Nb O O O O Nb O O O O", "tags": "110011000000110100011000011101011011011011000001000010111000010101010111122221121222212121222121212221222112111121121212212111122212111111112212111111111111111111111111", "positions_angstrom": [[3.896, 9.23, 12.698], [0.672, 1.74, 14.157], [2.245, 6.961, 6.155], [9.739, 0.756, 5.369], [0.819, 9.091, 10.136], [9.0, 0.214, 12.218], [4.377, 3.445, 6.937], [8.325, 4.834, 6.717], [2.793, 5.748, 7.084], [3.972, 4.904, 6.304], [1.731, 2.239, 9.007], [9.006, 8.667, 5.696], [8.875, 9.374, 13.076], [1.53, 10.126, 12.775], [6.05, 4.673, 8.945], [9.204, 1.472, 11.232], [5.438, 9.182, 6.773], [8.047, 7.608, 6.493], [8.058, 1.578, 7.139], [4.391, 4.322, 11.848], [4.008, 8.105, 10.337], [2.16, 9.079, 7.906], [0.265, 2.458, 6.945], [9.608, 6.411, 8.728], [4.755, 3.789, 8.497], [6.615, 4.158, 10.359], [9.048, 5.405, 12.73], [1.826, 1.185, 13.151], [3.973, 8.956, 6.098], [7.067, 6.798, 11.735], [6.451, 1.424, 7.017], [5.475, 1.957, 11.052], [5.111, 2.706, 15.291], [10.213, 9.863, 7.576], [8.632, 6.613, 11.732], [2.737, 0.263, 10.372], [1.187, 9.284, 5.498], [5.697, 6.32, 9.184], [6.551, 3.068, 14.592], [9.506, 5.06, 7.83], [0.853, 4.238, 13.26], [9.751, 4.029, 13.104], [5.422, 9.258, 8.416], [1.712, 4.614, 7.555], [3.032, 2.526, 6.823], [6.487, 8.022, 6.366], [5.645, 2.652, 6.305], [4.607, 7.501, 8.954], [9.346, 2.083, 6.279], [3.34, 6.514, 8.396], [2.411, 8.58, 6.37], [6.914, 4.845, 7.564], [9.366, 2.829, 12.118], [8.411, 7.38, 8.102], [1.914, 2.154, 11.824], [0.038, 1.144, 10.401], [1.629, 1.45, 10.375], [0.404, 7.352, 8.499], [8.251, 6.157, 5.78], [1.647, 2.975, 7.578], [6.047, 0.08, 6.213], [1.972, 8.336, 18.545], [5.942, 1.275, 8.55], [5.71, 3.472, 11.576], [10.173, 9.781, 5.955], [6.459, 1.071, 10.085], [8.738, 3.546, 5.795], [6.539, 10.087, 10.626], [0.667, 8.96, 8.52], [7.98, 1.678, 10.219], [2.128, 7.386, 12.322], [6.919, 4.446, 15.401], [8.948, 6.783, 15.837], [1.419, 4.175, 23.081], [8.416, 4.168, 23.087], [-0.333, 0.033, 22.789], [-0.328, 6.758, 24.182], [6.704, 8.31, 20.511], [8.056, 6.773, 20.424], [6.67, 5.284, 22.802], [8.729, 5.01, 16.288], [6.67, 0.034, 22.796], [4.922, 5.614, 24.613], [-0.348, 2.755, 22.598], [3.168, 1.505, 24.182], [6.488, 9.592, 19.026], [1.417, 0.365, 24.599], [2.015, 3.036, 19.146], [4.916, 2.803, 24.566], [0.1, 5.687, 19.758], [1.427, 8.058, 24.545], [3.186, 8.007, 22.594], [-0.337, 1.506, 24.181], [9.514, 3.756, 14.726], [3.177, 6.76, 24.182], [7.962, 4.036, 20.865], [8.423, 8.055, 24.559], [7.857, 5.292, 17.999], [1.423, 5.618, 24.605], [1.411, 2.805, 24.548], [4.922, 9.42, 23.078], [9.954, 7.432, 20.387], [8.419, 0.36, 24.607], [3.172, 0.034, 22.787], [4.927, 8.056, 24.557], [6.636, 2.478, 20.575], [3.566, 7.241, 20.583], [4.922, 4.169, 23.09], [4.834, 9.102, 21.016], [3.984, 3.628, 19.499], [8.292, 10.122, 16.927], [1.629, 1.128, 18.37], [4.914, 0.36, 24.605], [5.717, 0.043, 15.623], [9.689, 8.46, 18.746], [6.666, 1.506, 24.189], [3.946, 6.568, 14.434], [8.418, 9.419, 23.08], [5.974, 3.567, 18.865], [8.425, 5.613, 24.611], [3.176, 2.756, 22.601], [1.564, 8.067, 20.184], [3.174, 5.282, 22.797], [4.43, -0.103, 19.348], [3.249, 9.72, 15.505], [2.882, 5.463, 20.058], [5.122, 4.222, 21.046], [8.41, 2.803, 24.565], [6.664, 2.753, 22.604], [1.42, 9.424, 23.074], [8.516, 9.239, 20.923], [-0.331, 5.281, 22.796], [1.441, 5.03, 18.508], [1.571, 6.951, 17.783], [8.674, 10.282, 18.966], [7.897, 1.216, 20.024], [3.56, 4.644, 17.781], [1.207, 7.678, 14.951], [2.845, 8.206, 14.191], [3.606, 8.345, 18.824], [-0.334, 8.006, 22.596], [6.675, 6.76, 24.188], [6.936, 5.238, 19.697], [6.676, 8.004, 22.599], [6.532, 3.342, 13.006], [2.549, 0.192, 19.833], [2.441, 9.05, 11.271], [4.578, 4.942, 15.918], [1.989, 1.968, 16.402], [1.475, 9.576, 17.664], [10.284, 8.434, 16.328], [3.893, 0.924, 15.704], [5.836, 8.571, 11.856], [5.469, 6.729, 20.015], [7.617, 1.851, 14.903], [2.76, 5.27, 12.826], [9.418, 9.689, 14.585], [0.28, 4.321, 16.873], [7.538, -0.003, 15.258], [3.218, 1.414, 13.957], [2.671, 4.238, 14.963], [9.343, 6.215, 10.305], [-0.279, 0.934, 18.596], [1.064, 3.316, 15.262], [7.255, 9.37, 13.574], [4.818, 1.652, 20.186], [3.894, 0.918, 17.678], [9.294, 8.024, 12.324]]}, "run_times": ["melt and quench of 2 cells with the learned potential PET-MAD, 64 runs (168 atoms): 2,501 to 6,194 s each on 4 vCPUs (AMD EPYC, Intel Xeon).", "r²SCAN relaxation in VASP, 128 runs (168 atoms): 1,434 to 18,487 s each on 16 vCPUs (AMD EPYC, Intel Xeon).", "HSE06 single point in VASP, 4 runs (168 atoms): 1,682 to 2,807 s each on 16 vCPUs (AMD EPYC, Intel Xeon)."]}